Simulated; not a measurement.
{"property": "segregation of a dopant, solute or vacancy to a planar fault", "host": "Hf", "host_structure": "hcp", "fault": "I2 stacking fault on (0 0 0 1)", "guest": "Ag on a site of Hf", "series": ["Guests on sites of Hf at the I2 stacking fault on (0 0 0 1) in hcp Hf"], "definition": "A segregation energy is that of the cell with the guest at a site, less that with it at the reference, 11.4 Å from the fault's middle. A negative one means that the fault binds the guest.", "method": "r²SCAN, with plane waves and PAW, in a fixed periodic cell of 120 sites, in which the faults lie 25 Å apart and the guest 11.1 Å from its images. The learned potential PET-MAD, which knows no charge, relaxed 12 starts, with the guest or its neighbours pushed off each site. r²SCAN relaxed every atom, from each ideal site, keeping each start's symmetry. The plane waves faded out smoothly about a cutoff of 420 eV, with Gaussian smearing of 0.2 eV, and energies are taken to zero width. It was relaxed on 3×3×1 k-points, and its energy is on 6×6×2. The DFT code's search for lower electronic states ran on each final structure, on the coarser mesh, and included magnetic ones. PBEsol and RPBE repeated the main sites as single points on r²SCAN's structures, at 330 and 330 eV. The structures were scaled by 0.989 for PBEsol and 1.012 for RPBE, which brings the pure host to that functional's own volume. There is no spin–orbit coupling, and no vibration or temperature. Neighbours are listed out to 3.81 Å, or to 1.22 times the nearest one's distance if that is more.", "known_errors": "No segregation energy has been checked directly. The changes that they imply in an intrinsic fault's energy missed their check against four measured alloys of Cu and Ag, with 5 to 10% of solute: all fell, as measured, but the median error was 75% (8 mJ/m²), and the three of Cu fell too far. Wider or longer cells, or denser k-meshes, moved the energies of ten substitutional solutes in nonmagnetic elemental metals by 0.005 eV (5%) on average, and at most by 0.02. Larger cells weren't tried in compounds. A search with three times the starts and no symmetry changed one of 13 cases drawn at random, none of them an interstitial, by over 0.01 eV. That was Ni in TiN, by 0.06, which can leave its site in several directions. A metal's expansion is an estimate, corrected by the finer mesh's stress and a guessed stiffness, and can differ by 0.05 Å from its relaxed structure's.", "segregation_energy_on_the_site_nearest_the_fault's_middle_eV": {"r2SCAN": -0.258, "PBEsol": -0.206, "RPBE": -0.239}, "agreement": "The methods agree on the sign. They span 0.052, or 22% of their mean size.", "sites": [{"height_ang": -1.28, "segregation_energy_eV": {"r2SCAN": -0.258, "PBEsol": -0.206, "RPBE": -0.239}, "r2SCAN": {"without_the_guest": {"stacking": "cubic", "neighbours_ang": "3 Hf at 3.144, 3 Hf at 3.160, 6 Hf at 3.199"}, "neighbours_ang": "3 Hf at 3.143, 3 Hf at 3.174, 6 Hf at 3.213", "move_off_the_site_ang": 0.05, "segregation_on_the_coarser_mesh_eV": -0.212}}, {"height_ang": -3.83, "segregation_energy_eV": {"r2SCAN": -0.214, "PBEsol": -0.183, "RPBE": -0.173}, "r2SCAN": {"without_the_guest": {"stacking": "hexagonal", "neighbours_ang": "3 Hf at 3.137, 3 Hf at 3.144, 6 Hf at 3.199"}, "neighbours_ang": "3 Hf at 3.100, 3 Hf at 3.142, 6 Hf at 3.199", "move_off_the_site_ang": 0.04, "segregation_on_the_coarser_mesh_eV": -0.186}}, {"height_ang": -8.88, "segregation_energy_eV": {"r2SCAN": 0.005}, "r2SCAN": {"without_the_guest": {"stacking": "hexagonal", "neighbours_ang": "3 Hf at 3.123, 3 Hf at 3.130, 6 Hf at 3.199"}, "neighbours_ang": "3 Hf at 3.106, 3 Hf at 3.113, 6 Hf at 3.186", "move_off_the_site_ang": 0.0, "segregation_on_the_coarser_mesh_eV": 0.001}}, {"height_ang": -11.41, "role": "the reference", "stands_at_eV": 0.0, "r2SCAN": {"without_the_guest": {"stacking": "hexagonal", "neighbours_ang": "3 Hf at 3.125, 3 Hf at 3.130, 6 Hf at 3.199"}, "neighbours_ang": "6 Hf at 3.109, 6 Hf at 3.185", "move_off_the_site_ang": 0.01}}], "change_in_the_fault's_energy_for_each_percent_of_those_sites_mJ_per_m2": {"about": "It's an estimate for dilute guests spread at random, with no segregation. One part sums the energies on the 4 atomic planes of Hf nearest the fault, and is uncertain by about 0.4, from the reference alone. The other is from the fault's own stress, as each per cent changes the lattice by −0.084%, taken as alike along all axes.", "r2SCAN": -18.0, "its_parts": {"from_the_sites": -17.1, "from_the_lattice": -0.9}}, "relaxation_volume_at_the_reference_from_the_cell's_pressure_r2SCAN_ang3": -5.6, "clean_fault_r2SCAN": {"energy_mJ_per_m2": 346, "expansion_along_the_normal_ang": 0.1, "volume_for_each_site_ang3": 22.45}, "perfect_crystal_r2SCAN": {"space_group": "P6_3/mmc (194)", "unstrained_cell_to_which_the_indices_refer": {"a_ang": 3.198, "b_ang": 3.198, "c_ang": 5.047, "alpha": 90.0, "beta": 90.0, "gamma": 120.0}, "bulk_modulus_at_fixed_shape_and_sites_GPa": 110}, "structures_r2SCAN": {"about": "The atoms are those nearest the guest, in Å from it, with z along the fault's normal.", "cell_ang": [[9.596, -5.54, 0.0], [0.0, 11.08, 0.0], [-1.599, -0.923, 25.337]], "at_a_height_of_-1.28_ang": ["Ag 0.000 0.000 0.000", "Hf 0.001 -1.860 2.534", "Hf -1.611 0.931 2.534", "Hf 1.614 0.932 2.532", "Hf -1.579 -0.912 -2.597", "Hf 1.580 -0.912 -2.598", "Hf 0.000 1.824 -2.598", "Hf 1.608 2.780 -0.053", "Hf 3.211 0.003 -0.053", "Hf -1.604 -2.784 -0.055", "Hf -3.213 0.003 -0.055", "Hf 1.603 -2.786 -0.054", "Hf -1.611 2.782 -0.054", "Hf -3.230 -1.865 2.537", "Hf 3.231 -1.864 2.536", "Hf 0.001 3.730 2.536", "Hf 0.001 -3.715 -2.610", "Hf -3.217 1.858 -2.610", "Hf 3.219 1.859 -2.611", "Hf -0.001 -0.001 -5.065", "Hf -1.598 -0.922 5.029", "Hf 1.596 -0.921 5.030", "Hf 0.000 1.843 5.030", "Hf -1.598 -4.587 2.507", "Hf -4.771 0.910 2.507", "Hf 1.600 -4.588 2.507", "Hf -3.173 3.680 2.507", "Hf 3.190 -3.685 -2.577", "Hf -1.596 4.605 -2.577", "Hf 4.787 -0.920 -2.577"], "at_the_reference": ["Ag 0.000 0.000 0.000", "Hf -1.592 -0.919 2.507", "Hf -1.591 -0.918 -2.509", "Hf 1.594 -0.919 2.507", "Hf 0.001 1.840 2.507", "Hf 1.591 -0.919 -2.509", "Hf 0.000 1.838 -2.509", "Hf 1.629 2.735 -0.006", "Hf 3.183 0.044 -0.006", "Hf -1.554 -2.780 -0.006", "Hf 1.553 -2.781 -0.007", "Hf -3.185 0.044 -0.006", "Hf -1.632 2.736 -0.007", "Hf 0.001 -3.711 2.537", "Hf -3.214 1.856 2.537", "Hf 3.216 1.857 2.537", "Hf 3.214 1.856 -2.541", "Hf 0.001 -3.712 -2.542", "Hf -3.214 1.857 -2.542", "Hf -0.001 0.000 4.964", "Hf -0.001 0.000 -4.977", "Hf -4.782 -0.907 2.517", "Hf -3.176 -3.688 2.517", "Hf 3.178 -3.688 2.518", "Hf -1.605 4.596 2.518", "Hf 3.177 -3.688 -2.522", "Hf 4.783 -0.907 -2.521", "Hf -1.605 4.595 -2.522", "Hf 1.606 4.596 -2.521", "Hf -0.001 5.512 -0.007"]}, "run_times": ["r²SCAN relaxation of the perfect crystal, in the DFT code (2 atoms): 20 s on 8 vCPUs (AMD EPYC).", "r²SCAN relaxation of a fault, with single points of it and of the perfect crystal, in the DFT code (10 atoms): 717 s on 16 vCPUs (Intel Xeon).", "a search of a guest's sites and forms on the learned potential PET-MAD (120 atoms): 27 s on 16 vCPUs (AMD EPYC).", "r²SCAN runs of the wide cell without a guest, in the DFT code, 2 runs (120 atoms): 416 to 1,050 s each on 16 vCPUs (Intel Xeon, Intel Xeon 6975P-C).", "r²SCAN relaxation and single point of a guest at one site, in the DFT code, 4 runs (120 atoms): 67 to 80 s each on one H100.", "PBEsol search for the perfect crystal's volume, in the DFT code (2 atoms): 12 s on 8 vCPUs (Intel Xeon).", "PBEsol single points on r²SCAN's structures, in the DFT code, 3 runs (120 atoms): 1,656 to 3,531 s each on 16 vCPUs (AMD EPYC 9755, Intel Xeon).", "RPBE search for the perfect crystal's volume, in the DFT code (2 atoms): 15 s on 8 vCPUs (Intel Xeon).", "RPBE single points on r²SCAN's structures, in the DFT code, 3 runs (120 atoms): 34 to 39 s each on one H100."]}